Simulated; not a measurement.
{"formula": "Sr3YMn2O8", "space_group": "Amm2", "property": "magnetocrystalline anisotropy and orbital moments", "method": {"name": "r²SCAN with spin–orbit coupling, by second variation with a local stand-in for r²SCAN's exchange–correlation kernel in the spins' response", "program": "dft", "known_error": "On 20 ferromagnetic metals in our tests, given their measured structures and orders, it had the measured easy direction for 15 and the anisotropy constant within a factor of two for 10, but another order can reverse its sign."}, "notes": ["These values belong to the calculated collinear order, which may well not be the real one, and another order would have others.", "The finest k-mesh has 2,400 points, with 106 empty bands and a smearing of 0.1 eV.", "An element's sites are numbered as they come in the structure.", "The remaining notes are on the crystal's structure and ground state.", "r²SCAN+U can choose the wrong magnetic order, or give one to a crystal that really has none."], "caution": "The crystal's structure or ground state is in some doubt; see the notes after the results.", "values": {"anisotropy_constant_MJ_per_m3": null}, "structure": {"cell": {"a": 5.442, "b": 5.436, "c": 12.146}, "sites": [["Sr", "2a", 0, 0, 0], ["Sr", "2a", 0, 0, 0.2875], ["Sr", "2b", 0.5, 0, 0.4967], ["Y", "2b", 0.5, 0, 0.7766], ["Mn", "2a", 0, 0, 0.6428], ["Mn", "2b", 0.5, 0, 0.1421], ["O", "2a", 0, 0, 0.4859], ["O", "2a", 0, 0, 0.8031], ["O", "2b", 0.5, 0, 0.3002], ["O", "2b", 0.5, 0, 0.9659], ["O", "8f", 0.2589, 0.2429, 0.6481]], "relaxed_in": "r²SCAN+U (U = 1.7 eV on Mn)", "starting_structure": "a guess, made by putting other elements into another crystal's structure, and relaxing or resizing it with learned potentials"}, "ground_state": {"method": "r²SCAN+U", "program": "dft", "energy_above_hull_meV_per_atom": 26, "magnetic_order": "ferromagnetic", "kind_of_order_is_decided_in_this_method": false}, "notes_on_the_results": {"notes": ["None of the figures below is given as a value, since it is an oxide or a halide that comes out as a metal, which is often false and then spoils the anisotropy.", "Spin–orbit coupling is added to the collinear state by second variation. In r²SCAN the spin moments within atomic spheres are Mn1 2.91, Mn2 2.98, O5 0.04 μB. This calculation leaves out the U, so its moments and gap differ from the ground state's. The net spin moment gives μ₀M = 0.45 T.", "The easiest direction comes out as a. Spins along b cost 0.0011 meV per magnetic atom more, and along c, the hardest, 0.2515. The barrier between the first two is K = 0.002 MJ/m³, to within about 0.041 from the k-points and their smearing.", "Orbital moments within atomic spheres, in second variation, with the spins along a and then along b, and positive where parallel to the atom's spin: Mn1 −0.014 and −0.015; Mn2 −0.016 and −0.014 μB.", "The remaining notes are on the crystal's structure and ground state.", "The magnetic order is undecided, since the lowest states are too close to rank with confidence.", "The crystal comes out as a metal with its U, which suits insulators: a U favours moments, and an order of charges or orbitals that would open a gap can be missed."]}, "run_times": {"this_property": ["r²SCAN single point with force-theorem magnetic anisotropy, 2 runs (14 atoms, 300 k-points, spin-polarised): 79 s and 4.6 min (2,400-point k-mesh for the non-self-consistent bands) on 16 vCPUs (AMD EPYC).", "pymatgen, Ewald sums of magnetic dipoles: 1 s on 4 vCPUs (AMD EPYC).", "Together these used 95 vCPU-minutes."]}}